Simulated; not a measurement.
{"material": "amorphous SiO₂/largely crystalline HfO₂ with an oxide layer of 75% Sr and 25% Ho", "family": "dipole layers between amorphous silica and largely crystalline hafnia", "design": {"dopant": "Sr", "codopant": "Ho", "share": 25}, "added_cations_1e14_per_cm2": {"Ho": 1.81, "Sr": 5.44}, "method": "Learned potentials made this structure. NEP89 quenched the two films, and PET-MAD relaxed them, and then, with every mass set to 25 u, melted the middle of the stack at 5000 K, held it at 3200 K for 4.5 ps, cooled it to 1400 K in 9 ps and then to 100 K, and relaxed it. r²SCAN in our DFT code at 500 eV (PAW, Γ point, dipole correction) then relaxed it for up to 12 steps, towards 0.12 eV/Å. Atoms tagged 0 stayed where the potentials put them, and those tagged 2 moved as one body. The undoped stacks' and crystalline oxides' values were calculated beforehand in our DFT code, with the same PAW files. A threshold shift is the vacuum step of a blank, which is the same stack with a layer of HfO₂, less this stack's. The learned potential is poor for open 4f shells, so it melted Y in place of Ho, and only the DFT relaxation tells the two apart. There Ho is trivalent, with its 4f electrons held in the core, so their levels are left out of the gap.", "check_against_measurements": "This method missed its check: for six elements, differences between mean shifts were 0.32 V off, where 0.25 was allowed and predicting no change gives 0.44. That supports a large change's direction, and not its size. The other quantities are unchecked. No measured shift was compared for Ho. Measured with Sr alone, in other stacks: the most negative of five caps of unknown dose (Kirsch et al., Applied Physics Letters, 2008), whose shifts were 0.25 to 0.6 V in size (Sivasubramani et al., VLSI Symposium 2007).", "limits": "There is no silicon channel, gate metal or fixed charge, and the layer was put at the interface by hand. The potentials have no explicit long-range electrostatics. PET-MAD's energies favour large dipoles more than r²SCAN's do, so it probably exaggerates differences between layers. The slab's free faces can set its gap. The melt's height is fixed by an assumed volume for each oxide, which the added thickness mostly repeats.", "note": "This is one small glass. Its step scatters from glass to glass by 0.6 to 1.2 V, depending on the layer, so only the mean of many is a prediction. A state's shares are as our DFT code divides it among the atoms, and another division would give other shares.", "caution": "Some of these results are doubtful; see the notes after them.", "zero_of_the_shifts": "The blank only adds HfO₂ to HfO₂, which should shift nothing, yet its vacuum step lies 0.26 ± 0.05 V from that of the stack with no layer, for an unknown cause. So the zero of these shifts is unsure by about that much, and those from the blank were mostly more negative than the measured ones.", "threshold_shift_of_all_cells_V": {"mean": -0.954, "standard_error": 0.081, "cells": 128, "mean_from_the_stack_with_no_layer": -0.689}, "r2SCAN": {"vacuum_step_hafnia_less_silica_eV": 1.034, "slab_gap_eV": 2.548, "highest_filled_state_shares": {"Si": 0.0, "O": 0.94, "Hf": 0.05, "Sr": 0.0, "Ho": 0.0}, "lowest_empty_state_shares": {"Si": 0.35, "O": 0.59, "Hf": 0.0, "Sr": 0.04, "Ho": 0.01}, "threshold_shift_V": -2.639, "largest_force_left_eV_per_angstrom": 0.185, "dopants": {"Ho": {"effective_coordination_number": 4.8, "oxygen_bond_angstrom": 2.227, "share_of_its_oxygens_on_Si": 0.78, "share_of_its_oxygens_on_Hf": 0.22}, "Sr": {"effective_coordination_number": 5.14, "oxygen_bond_angstrom": 2.501, "share_of_its_oxygens_on_Si": 0.42, "share_of_its_oxygens_on_Hf": 0.65}}, "Si_O_Si_bridges": 41, "oxygens_on_one_Si": 13, "O_O_bonds": 0}, "structure_from_the_learned_potentials": {"cell_angstrom": [10.5, 10.5, 29.0], "elements": "Si Si O O Si O O Si O Si Si Si O O O O Si Si O O O O Si O O O O O Si O Si O O O O O Si O Si O Si O O O O O O O O O Si O Si Si Si Si O Si O O O O O Si Si O O O O O O Si O Hf O Hf O O O O O O O O O Hf O Hf Hf O O O O O O Hf Hf O Hf Hf O O O O O O Hf Hf O Hf Hf Hf O O Hf O Hf O O Hf O Hf O O Hf Hf O Hf O O O O O O Hf O O O O Hf O Hf O O O Sr Ho O Sr O Sr O Sr O Sr O Sr O O Ho O", "tags": "01100001000110100010110101011010010101101011100000010111000111101101010122212111112121121221121211112112222111212221222222221211222111221122111111111111111111111", "positions_angstrom": [[4.136, 7.156, 6.274], [6.693, 9.28, 11.952], [7.711, 2.11, 10.832], [8.192, 3.64, 8.592], [0.783, 10.255, 5.925], [3.46, 0.611, 8.958], [5.888, 6.121, 8.492], [3.904, 7.968, 13.278], [10.328, 5.417, 7.87], [1.398, 2.364, 6.419], [1.23, 7.497, 5.845], [9.479, 9.742, 13.103], [7.471, 8.074, 11.153], [1.045, 3.868, 5.995], [2.726, 3.329, 10.558], [9.166, 0.664, 8.791], [3.33, 0.616, 7.35], [4.938, 7.411, 8.889], [4.351, 6.667, 14.07], [4.761, 0.127, 6.811], [9.871, 3.369, 16.275], [10.244, 3.877, 12.735], [5.347, 4.935, 7.47], [2.99, 0.658, 11.648], [4.253, 4.158, 8.379], [3.251, 9.156, 14.138], [7.31, 9.97, 7.026], [1.465, 6.618, 9.821], [9.104, 7.73, 11.062], [4.71, 5.647, 6.154], [8.545, 3.308, 10.123], [0.608, 2.029, 7.8], [0.932, 1.259, 5.29], [1.033, 0.704, 10.078], [3.703, 7.352, 7.832], [2.725, 7.501, 12.187], [5.804, 9.42, 7.095], [5.297, 2.466, 10.087], [9.094, 4.989, 12.45], [8.168, 1.87, 6.645], [10.486, 1.507, 9.18], [9.794, 10.191, 6.522], [7.776, 9.965, 12.984], [6.132, 0.034, 11.029], [2.44, 9.011, 10.04], [0.265, 6.257, 5.401], [1.03, 7.616, 7.474], [5.348, 8.243, 6.027], [2.071, 10.156, 6.944], [5.714, 8.797, 8.598], [7.937, 3.423, 7.018], [10.085, 2.752, 10.144], [8.584, 0.428, 7.269], [2.539, 0.09, 10.237], [3.973, 3.231, 9.658], [2.624, 7.498, 10.576], [6.418, 3.913, 6.841], [10.377, 4.962, 6.308], [2.784, 7.264, 5.417], [4.21, 7.095, 10.281], [9.836, 9.057, 11.623], [8.312, 4.597, 11.031], [8.443, 1.094, 15.904], [0.256, 6.779, 8.639], [6.207, 1.65, 11.203], [8.023, 4.943, 13.665], [2.973, 2.084, 6.721], [9.517, 7.414, 9.492], [0.846, 8.879, 5.074], [9.535, 6.52, 12.066], [8.918, 4.305, 6.063], [9.674, 1.786, 16.629], [3.536, 0.384, 23.862], [10.156, 7.381, 22.398], [6.022, 2.132, 22.098], [8.579, 5.607, 19.753], [6.02, 5.631, 22.105], [7.457, 0.328, 19.702], [7.199, 3.971, 20.164], [4.719, 7.391, 20.29], [0.591, 0.93, 16.632], [9.93, 0.368, 20.315], [0.77, 9.13, 22.106], [9.841, 3.909, 20.098], [0.768, 5.632, 22.111], [0.74, 7.44, 18.543], [7.068, 2.502, 18.135], [2.243, 2.132, 23.49], [6.055, 7.377, 18.636], [8.784, 3.88, 23.867], [8.745, 2.137, 21.902], [1.983, 9.286, 18.122], [7.425, 8.645, 17.94], [3.498, 2.139, 21.906], [4.676, 0.418, 20.19], [10.155, 3.881, 22.395], [3.425, 1.989, 19.798], [9.825, 5.739, 18.094], [0.548, 3.922, 18.015], [8.288, 2.146, 19.791], [6.02, 9.13, 22.103], [4.585, 5.767, 18.228], [10.026, 9.151, 18.359], [3.496, 9.129, 21.909], [3.534, 3.881, 23.864], [8.742, 5.63, 21.91], [2.242, 5.63, 23.495], [3.451, 9.193, 19.659], [2.232, 7.529, 19.953], [8.503, 9.115, 19.707], [2.242, 9.13, 23.493], [0.722, 0.387, 18.746], [8.784, 0.384, 23.857], [8.783, 7.381, 23.868], [7.491, 9.13, 23.491], [7.123, 5.606, 18.13], [10.159, 0.382, 22.39], [6.343, 3.88, 23.916], [3.493, 5.63, 21.908], [7.493, 2.132, 23.487], [3.533, 7.38, 23.863], [4.908, 0.382, 22.392], [6.345, 0.383, 23.916], [1.093, 3.88, 23.922], [3.363, 5.82, 19.848], [7.491, 5.63, 23.493], [7.391, 7.351, 20.144], [3.511, 2.662, 16.052], [1.096, 0.382, 23.916], [1.093, 7.383, 23.926], [6.343, 7.382, 23.919], [2.221, 0.322, 20.081], [1.792, 5.407, 18.723], [4.713, 8.836, 18.13], [4.905, 3.881, 22.391], [8.745, 9.127, 21.908], [4.416, 3.908, 20.209], [1.638, 2.43, 18.924], [0.771, 2.133, 22.103], [4.906, 7.379, 22.392], [4.318, 2.493, 18.011], [5.897, 3.986, 18.597], [9.934, 7.287, 20.224], [1.987, 3.881, 16.566], [5.838, 2.105, 12.7], [3.147, 6.001, 16.229], [4.19, 0.61, 13.613], [10.184, 0.73, 13.093], [9.266, 6.536, 15.814], [9.654, 1.918, 18.292], [6.23, 0.31, 17.431], [5.298, 8.756, 12.644], [1.284, 9.386, 15.611], [0.98, 7.171, 16.533], [5.555, 4.719, 13.513], [4.617, 1.002, 15.618], [8.339, 2.272, 13.905], [9.803, 8.771, 14.317], [4.7, 4.078, 15.566], [1.264, 2.242, 12.394], [2.68, 2.169, 14.034]]}, "structure_after_r2SCAN": {"cell_angstrom": [10.5, 10.5, 29.0], "elements": "Si Si O O Si O O Si O Si Si Si O O O O Si Si O O O O Si O O O O O Si O Si O O O O O Si O Si O Si O O O O O O O O O Si O Si Si Si Si O Si O O O O O Si Si O O O O O O Si O Hf O Hf O O O O O O O O O Hf O Hf Hf O O O O O O Hf Hf O Hf Hf O O O O O O Hf Hf O Hf Hf Hf O O Hf O Hf O O Hf O Hf O O Hf Hf O Hf O O O O O O Hf O O O O Hf O Hf O O O Sr Ho O Sr O Sr O Sr O Sr O Sr O O Ho O", "tags": "01100001000110100010110101011010010101101011100000010111000111101101010122212111112121121221121211112112222111212221222222221211222111221122111111111111111111111", "positions_angstrom": [[4.136, 7.156, 6.274], [6.739, 9.43, 11.82], [7.724, 2.434, 10.964], [8.192, 3.64, 8.592], [0.783, 10.255, 5.925], [3.46, 0.611, 8.958], [5.888, 6.121, 8.492], [3.992, 8.108, 13.161], [10.328, 5.417, 7.87], [1.398, 2.364, 6.419], [1.23, 7.497, 5.845], [9.521, 10.04, 12.945], [7.516, 8.258, 10.98], [1.045, 3.868, 5.995], [2.666, 3.363, 10.499], [9.166, 0.664, 8.791], [3.33, 0.616, 7.35], [4.938, 7.411, 8.889], [4.452, 6.847, 14.005], [4.761, 0.127, 6.811], [9.66, 3.4, 16.028], [10.284, 4.13, 12.622], [5.347, 4.935, 7.47], [2.967, 0.72, 11.613], [4.253, 4.158, 8.379], [3.35, 9.324, 13.966], [7.31, 9.97, 7.026], [1.464, 6.614, 9.814], [9.138, 7.922, 10.993], [4.71, 5.647, 6.154], [8.641, 3.464, 10.114], [0.608, 2.029, 7.8], [0.932, 1.259, 5.29], [1.031, 0.672, 10.014], [3.703, 7.352, 7.832], [2.749, 7.553, 12.166], [5.804, 9.42, 7.095], [5.302, 2.575, 10.124], [9.113, 5.21, 12.311], [8.168, 1.87, 6.645], [10.482, 1.502, 9.178], [9.794, 10.191, 6.522], [7.806, 10.062, 12.883], [6.261, 0.217, 10.9], [2.464, 9.013, 10.009], [0.265, 6.257, 5.401], [1.03, 7.616, 7.474], [5.348, 8.243, 6.027], [2.071, 10.156, 6.944], [5.714, 8.797, 8.598], [7.937, 3.423, 7.018], [10.124, 2.768, 10.121], [8.584, 0.428, 7.269], [2.533, 0.093, 10.234], [3.959, 3.27, 9.674], [2.617, 7.506, 10.567], [6.418, 3.913, 6.841], [10.377, 4.962, 6.308], [2.784, 7.264, 5.417], [4.195, 7.065, 10.259], [9.875, 9.267, 11.502], [8.6, 4.901, 10.754], [8.245, 1.129, 15.761], [0.256, 6.779, 8.639], [6.259, 1.8, 11.23], [7.865, 4.995, 13.294], [2.973, 2.084, 6.721], [9.56, 7.518, 9.442], [0.846, 8.879, 5.074], [9.52, 6.779, 12.08], [8.918, 4.305, 6.063], [9.472, 1.844, 16.476], [3.338, 0.607, 23.66], [9.958, 7.604, 22.197], [5.824, 2.355, 21.897], [8.365, 5.845, 19.546], [5.822, 5.854, 21.904], [7.262, 0.543, 19.489], [6.979, 4.19, 19.979], [4.529, 7.6, 20.088], [0.41, 1.041, 16.469], [9.727, 0.506, 20.11], [0.572, 9.353, 21.904], [9.608, 4.11, 19.816], [0.57, 5.855, 21.91], [0.586, 7.605, 18.412], [6.876, 2.746, 17.924], [2.045, 2.355, 23.289], [5.818, 7.596, 18.433], [8.586, 4.103, 23.665], [8.547, 2.36, 21.701], [1.778, 9.533, 18.04], [7.19, 8.85, 17.649], [3.3, 2.362, 21.705], [4.473, 0.664, 19.952], [9.957, 4.104, 22.194], [3.196, 2.226, 19.623], [9.61, 6.006, 17.88], [0.258, 4.156, 17.784], [8.062, 2.392, 19.594], [5.822, 9.354, 21.902], [4.352, 5.998, 18.005], [9.777, 9.283, 18.085], [3.298, 9.352, 21.708], [3.336, 4.104, 23.663], [8.544, 5.854, 21.708], [2.044, 5.853, 23.294], [3.249, 9.429, 19.51], [2.06, 7.73, 19.793], [8.319, 9.344, 19.526], [2.043, 9.353, 23.292], [0.544, 0.616, 18.598], [8.586, 0.607, 23.655], [8.585, 7.604, 23.667], [7.293, 9.353, 23.29], [6.895, 5.839, 17.976], [9.961, 0.605, 22.188], [6.145, 4.103, 23.715], [3.295, 5.854, 21.707], [7.295, 2.355, 23.285], [3.335, 7.604, 23.662], [4.71, 0.605, 22.19], [6.147, 0.606, 23.715], [0.895, 4.103, 23.721], [3.164, 6.023, 19.653], [7.293, 5.853, 23.292], [7.188, 7.615, 19.911], [3.222, 2.856, 15.963], [0.898, 0.605, 23.715], [0.895, 7.606, 23.724], [6.145, 7.605, 23.717], [2.01, 0.575, 19.961], [1.556, 5.579, 18.585], [4.472, 9.052, 17.945], [4.707, 4.104, 22.19], [8.547, 9.35, 21.707], [4.21, 4.138, 20.011], [1.427, 2.626, 18.66], [0.573, 2.356, 21.902], [4.708, 7.602, 22.191], [4.12, 2.736, 17.847], [5.688, 4.213, 18.405], [9.728, 7.515, 20.04], [1.734, 4.125, 16.362], [5.796, 2.16, 12.719], [2.928, 6.185, 15.997], [4.09, 0.844, 13.562], [10.109, 1.06, 12.82], [8.929, 7.976, 16.078], [9.44, 2.071, 18.113], [5.934, 0.55, 17.346], [5.336, 8.86, 12.426], [1.569, 9.653, 15.574], [0.913, 7.495, 16.417], [5.485, 4.811, 13.468], [4.105, 1.037, 15.633], [8.414, 2.62, 13.897], [9.983, 9.239, 14.228], [4.501, 4.18, 15.445], [1.215, 2.482, 12.236], [2.597, 2.41, 13.848]]}, "notes_on_the_results": {"known_limit": "Where our DFT code holds a lanthanide's 4f shell in the core, it uses pslibrary's PAW files with an added f projector. That projector was set by agreement with VASP, so a repeat in VASP isn't wholly independent. "}, "run_times": ["melt and quench of 2 cells with the learned potential PET-MAD, 64 runs (161 atoms): 2,515 to 6,656 s each on 4 vCPUs (AMD EPYC, Intel Xeon).", "r²SCAN relaxation in our DFT code, 128 runs (161 atoms): 128 to 1,848 s each on 16 vCPUs (AMD EPYC, Intel Xeon).", "HSE06 single point in our DFT code, 4 runs (161 atoms): 502 to 836 s each on 16 vCPUs (AMD EPYC, Intel Xeon)."]}